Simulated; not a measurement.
{"formula": "Ag3SbSe4", "space_group": "I-42m", "property": "core-level shift in X-ray photoemission", "of": {"line": "Se 3d", "reference": "2H-NbSe₂, in space group 194"}, "method": {"name": "r²SCAN without spin–orbit coupling, with a core electron lifted to the Fermi level on one atom in a supercell of 64 atoms, and the valence electrons relaxed (ΔSCF). Our own script subtracts the reference crystal's result", "program": "VASP 6.6.1", "known_error": "In our tests on 43 lines of metals it missed the measured shifts by 0.3 eV on average, and Pd's and Pt's in intermetallics were about 0.6 too high."}, "notes": ["A positive shift is a higher binding energy than the reference's. The initial-state part is from the level's depth in the ground state, and the screening part is positive where the hole is screened less well than in the reference. Satellites, vibrations and surfaces are left out.", "The level's depth is from the crystal's own cell, and the screening part from two runs of the supercell with the same settings, with the hole and without. There the hole's atom is a species of its own, and the others may have softer PAW files.", "The reference was calculated at its measured structure.", "The remaining notes are on the crystal's structure and ground state.", "r²SCAN+rVV10 puts Cu's and Ag's filled d levels too high, so such a compound's gap is typically 0.6 to 1.1 eV too narrow, and can close."], "caution": "Some of these results are doubtful; see the notes after them.", "structure": {"cell": {"a": 6.04, "c": 11.898}, "sites": [["Ag", "2a", 0, 0, 0], ["Ag", "4d", 0, 0.5, 0.25], ["Sb", "2b", 0, 0, 0.5], ["Se", "8i", 0.2414, 0.2414, 0.3765]], "relaxed_in": "r²SCAN+rVV10", "starting_structure": "a calculated one from the Alexandria database"}, "values": {"binding_energy_from_the_fermi_level_eV": 53.95, "binding_energy_shift_eV": 0.85, "initial_state_part_eV": 0.52, "screening_part_eV": 0.33, "counted_from": "the Fermi level", "reference_counted_from": "the Fermi level"}, "ground_state": {"method": "r²SCAN+rVV10", "program": "our DFT code", "energy_above_hull_meV_per_atom": 52, "magnetic_order": "none"}, "notes_on_the_results": {"notes": ["The supercell has few carriers with which to screen the hole, and its Fermi level rises by 0.3 eV, so the energy may be too high by up to that much."]}, "run_times": {"this_property": ["VASP, r²SCAN ground state with its core levels, 2 runs: 56 s (6 atoms, 784 k-points) and 2.1 min (8 atoms, 432 k-points) on 16 vCPUs (AMD EPYC).", "VASP, r²SCAN ΔSCF core-level binding energy from a ground state and a core-hole run, 2 runs: 11 min (54 atoms, 3×3×3 k-mesh) and 14 min (64 atoms, 16 k-points) on 16 vCPUs.", "Together these used 7.4 vCPU-hours.", "Its runs, timed or not, include those on its reference."]}}